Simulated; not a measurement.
{"formula": "HgCdTe2", "space_group": "Cm", "property": "electric field gradients and quadrupole couplings", "method": {"name": "r²SCAN+rVV10", "program": "dft", "known_error": "These runs use's own PAW data, which differ from the ground state's."}, "notes": ["The gradients are for atoms at rest. Vzz is the tensor's principal value of largest size. A coupling is the size of eQVzz/h, for the isotope's tabulated quadrupole moment Q (Stone, IAEA, INDC(NDS)-0833, 2021). A site's number counts its element's sites in the structure's order.", "Spin–orbit coupling is left out, which can move the gradients at and beside Hg and Te. In our tests it moved some heavy elements' by next to nothing, and Bi's in Bi₂Se₃ by over half.", "The remaining notes are on the crystal's structure and ground state.", "The ground state's two gaps alone don't show whether spin–orbit coupling has inverted the bands.", "With spin–orbit coupling a gap in r²SCAN+rVV10 is usually too narrow, unless the bands are inverted, so it needn't be nearer the real one than the gap without."], "caution": "Some of these results are doubtful; see the notes after them.", "structure": {"cell": {"a": 15.299, "b": 4.614, "c": 7.979, "beta": 100.05}, "sites": [["Hg", "2a", 0, 0, 0], ["Hg", "2a", 0.25, 0, 0.7497], ["Cd", "2a", 0.5001, 0, 0.4996], ["Cd", "2a", 0.7501, 0, 0.2491], ["Te", "2a", 0.1878, 0, 0.0629], ["Te", "2a", 0.4376, 0, 0.812], ["Te", "2a", 0.6872, 0, 0.5613], ["Te", "2a", 0.9374, 0, 0.3134]], "relaxed_in": "r²SCAN+rVV10", "starting_structure": "a calculated one from the Alexandria database"}, "values": {"sites": {"Hg1": {"Vzz_1e21_V_per_m2": 0.125, "asymmetry": 0.69, "Vzz_axis": "at 20° to its shortest bond (to Te)", "isotope": "201Hg", "quadrupole_coupling_size_MHz": 1.17, "highest_NQR_line_MHz": 0.63}, "Hg2": {"Vzz_1e21_V_per_m2": 0.4, "asymmetry": 0.49, "Vzz_axis": "along b", "isotope": "201Hg", "quadrupole_coupling_size_MHz": 3.77, "highest_NQR_line_MHz": 1.96}, "Cd1": {"Vzz_1e21_V_per_m2": 0.198, "asymmetry": 0.14}, "Cd2": {"Vzz_1e21_V_per_m2": -0.2, "asymmetry": 0.88}, "Te1": {"Vzz_1e21_V_per_m2": -7.75, "asymmetry": 0.98}, "Te2": {"Vzz_1e21_V_per_m2": -7.98, "asymmetry": 0.05}, "Te3": {"Vzz_1e21_V_per_m2": 7.85, "asymmetry": 0.96}, "Te4": {"Vzz_1e21_V_per_m2": 7.39, "asymmetry": 0.04}}}, "ground_state": {"method": "r²SCAN+rVV10", "program": "dft", "energy_above_hull_meV_per_atom": 5, "magnetic_order": "none"}, "notes_on_the_results": {"notes": ["We haven't compared a gradient at Hg1 and Hg2 with measurement, so the known error doesn't cover it.", "Where the asymmetry is near 1, Vzz's sign and axis say little.", "The remaining notes are on the crystal's structure and ground state.", "In r²SCAN+rVV10, a gap as narrow as this crystal's is often half the real one, or less."]}, "run_times": {"this_property": ["r²SCAN+rVV10 single point with electric field gradients (8 atoms, 128 k-points): 51 s on 4 vCPUs (Intel Xeon)."]}}